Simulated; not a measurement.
{"formula": "RbAgHgCl5", "space_group": "C2/c", "property": "orbital make-up of the electronic states", "method": {"name": "r²SCAN+rVV10, with Löwdin's projections of the states", "program": "our DFT code", "known_error": "In our tests on 61 crystals, our DFT code and VASP agreed within 0.05 eV on a centre and 1 point on a share nine times in ten, but another choice of orbitals often changes a share by 10 to 60% of itself, and typically moves a centre by 0.1 eV, or by 0.3 for an early metal's d and 0.7 for a metal's p."}, "notes": ["Our DFT code projects the states on free atoms' orbitals, made orthogonal by Löwdin's method, and our own script averages over energy, so counts and shares are approximate.", "A shell's centre is the mean energy of the middle 80% of its filled states, over all its element's atoms, and its marks are the means around their 10% and 90% points. Its count includes its share of the bonds, so a formally empty shell has one too.", "Energies are from the Fermi level, and states are counted down to −12 eV, or −17 for Rb 4p, Hg 5d and Cl 3p. A shell may have gaps between its marks, so its centre is a mean and needn't be a level. Weight in a distant band can pull a mark far out, and the centre too.", "Densities of states are of both spins, and are converged to about 5%, except beside narrow peaks and in dips. Those at the Fermi level are averaged over about 0.1 eV, so beside a steep edge they take in its tail.", "The empty d shell of Rb isn't projected on, though those of Ca, Sr and Ba are. So the other atoms' figures take in part of that weight, and can read up to about a fifth higher than they would beside one of those three.", "The rest of the states lies in shells that aren't named, such as most elements' outer s, or in no orbital, as between the atoms. Most metals' empty p shells aren't projected on, so their neighbours' counts and shares take in part of that weight.", "These states are calculated without spin–orbit coupling, which would split Hg 5d and Rb 4p."], "caution": "Some of these results are doubtful; see the notes after them.", "structure": {"cell": {"a": 8.858, "b": 11.084, "c": 9.873, "beta": 111.08}, "sites": [["Rb", "4e", 0, 0.3593, 0.25], ["Ag", "4a", 0, 0, 0], ["Hg", "4e", 0, 0.7443, 0.25], ["Cl", "4e", 0, 0.0338, 0.25], ["Cl", "8f", 0.1342, 0.2491, 0.5868], ["Cl", "8f", 0.2306, 0.4203, 0.9457]], "relaxed_in": "r²SCAN+rVV10", "starting_structure": "a calculated one from the Alexandria database"}, "values": {"filled_shells": {"Rb 4p": {"electrons_per_atom": 6.0, "centre_eV": -9.59, "lower_mark_eV": -9.6, "upper_mark_eV": -9.5}, "Ag 4d": {"electrons_per_atom": 9.5, "centre_eV": -3.39, "lower_mark_eV": -4.8, "upper_mark_eV": -1.3}, "Hg 5d": {"electrons_per_atom": 9.9, "centre_eV": -6.28, "lower_mark_eV": -7.1, "upper_mark_eV": -4.6}, "Cl 3p": {"electrons_per_atom": 5.6, "centre_eV": -2.35, "lower_mark_eV": -4.7, "upper_mark_eV": -1.1}}, "states_at_the_fermi_level_per_eV_per_atom": 0.074, "mean_states_per_eV_per_atom_in_ranges_from_the_fermi_level": {"−1.5 to 0 eV": 0.76, "−0.3 to 0 eV": 0.13, "0 to 0.3 eV": 0.12, "0 to 1.5 eV": 0.083}, "shares_at_the_fermi_level_percent": {"Cl 3p": 64, "Ag 4d": 31, "Hg 5d": 1, "the rest": 4}, "states_at_the_fermi_level_per_eV_per_atom_of_its_element": {"Ag 4d": 0.18, "Hg 5d": 0.008, "Cl 3p": 0.076}}, "ground_state": {"method": "r²SCAN+rVV10", "program": "our DFT code", "energy_above_hull_meV_per_atom": 65, "magnetic_order": "none"}, "notes_on_the_results": {"notes": ["Averaged over about 0.1 eV, the curve that gives the ranges' means has 0.027 at its own Fermi level, so the figures at the Fermi level depend much on how the states are smeared and sampled.", "Within 1.5 eV of the Fermi level the density of states, per eV and atom and averaged over about 0.1 eV, is highest (1.86) at −1.25 eV. It stays above half of that from −2.12 to −0.88 eV, which reaches beyond those 1.5 eV. Within 1.5 eV of the Fermi level it is lowest (0.000) at the upper end of that range.", "The remaining notes are on the crystal's structure and ground state.", "The ground state's bands, in r²SCAN+rVV10, touch or overlap only slightly, and that functional can close a real gap."]}, "run_times": {"this_property": ["Our DFT code, r²SCAN+rVV10 single point with density of states (16 atoms, 100 k-points, 700-point k-mesh for the density of states): 35 s on 16 vCPUs (AMD EPYC)."]}}